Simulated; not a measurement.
{"formula": "Ca6Si2ON", "space_group": "Fm-3m", "property": "optical response and colour of a metal", "method": {"name": "r²SCAN", "program": "dft", "known_error": "In our tests on 21 metals, its reflectance near 633 nm missed the measured one by 4 percentage points in the median, but by 19 to 28 in copper, TiN and AuAl₂, and in an earlier test by 38 in VN."}, "notes": ["The spectrum is that of independent particles, without local fields or spin–orbit coupling. The free electrons' damping isn't calculated, but taken as 0.1 eV. The transitions between bands are smeared by 0.1 eV, and their lifetimes, which would smooth peaks and dips, are left out.", "A reflectance is a flat surface's at normal incidence, and the colour is that of its mirror reflection in daylight. They and ε are means over polarisations. The film is free-standing and has that mean ε, and the sunlight is AM1.5G. The sphere is far smaller than the wavelength, and a value for a range is a mean over photon energy.", "The lowest plasmon is taken as the first energy at which ε₁ rises through zero with an ε₂ under 2, or under 5 if that zero is sharp. The strongest peak of energy loss can lie far higher. Over 8 eV ε₁ often grazes zero, so the plasmon can be many eV wide, and another zero could have counted. Its energy hasn't been tested against measurement."], "structure": {"cell": {"a": 9.473}, "sites": [["Ca", "24e", 0.2518, 0, 0], ["Si", "8c", 0.25, 0.25, 0.25], ["O", "4a", 0, 0, 0], ["N", "4b", 0.5, 0.5, 0.5]], "relaxed_in": "r²SCAN", "starting_structure": "a calculated one from the Alexandria database"}, "values": {"unscreened_plasma_energy_of_free_electrons_eV": 2.74, "lowest_plasmon_eV": 10.98, "interband_onset_eV": null, "reflectance_percent": {"450 nm": 30, "550 nm": 27, "633 nm": 23, "650 nm": 22}, "permittivity_at_633_nm": {"ε1": 7.6, "ε2": 2.0}, "interband_ε2": {"0.5 eV": 5.4, "0.75 eV": 3.0, "1 eV": 2.3, "1.25 eV": 1.7, "1.5 eV": 1.0, "2 eV": 2.0, "3 eV": 6.6, "5 eV": 7.0}, "colour_CIELAB": {"L*": 59, "a*": -4, "b*": -4, "C*": 6}, "sunlight_absorbed_by_an_opaque_piece_percent": 71, "daylight_through_a_10_nm_film_percent": 62, "absorption_of_a_small_sphere_in_water_um2_per_um3": {"400 to 700 nm": 7.6, "700 to 1350 nm": 10}, "mean_interband_ε2_from_800_to_2500_nm": 2.4}, "ground_state": {"method": "r²SCAN", "program": "dft", "energy_above_hull_meV_per_atom": 19, "magnetic_order": "none"}, "notes_on_the_results": {"notes": ["The mean ε₁ first rises through zero at 1.12 eV, but with an ε₂ of 2.6 that is too damped to count as a plasmon. With such a loss a zero counts only if its width is under a fifth of its energy, and this one's width is 0.41 eV. The lowest zero that is sharp, or has little loss, is the plasmon at 10.98 eV.", "Up to 8 eV, the mean ε₂ of the transitions between bands has local peaks of 17 at 3.9 eV and 3.3 at 7.0 eV. It is already over 1 at 0.3 eV, the lowest energy that is looked at, so no onset is given. But it falls under 1 higher up. Counting only energies below 5 eV, it stays there longest from 1.52 eV, and that stretch ends at 1.78 eV. A clear window, in which it stays under 1 just above the plasmon, is looked for only where the plasmon lies under 5 eV.", "Between 0.5 and 5 eV, a small sphere of it in water absorbs with its most prominent peak at 0.94 eV, where its cross-section for each volume is 29 μm² per μm³ and ε is −2.8 + 3.4i. By 5 eV that cross-section has risen further, to 76. The sphere's plasmon needs ε₁ near −3.5 and a small ε₂."]}, "run_times": {"this_property": ["r²SCAN single point with independent-particle optics (10 atoms, 7×7×7 k-mesh, 131 bands, k·p interpolation between the k-points): 43 s on 4 vCPUs (AMD EPYC)."]}}